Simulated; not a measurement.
{"formula": "C10H18N2O3", "space_group": "P2_1", "property": "band gap under pressure", "method": {"name": "r²SCAN+rVV10, from cells of slightly less and more volume with the shape and atoms relaxed, at 0 K", "program": "dft", "known_error": "In our tests of r²SCAN on nine mostly stiff crystals without moments, the gap's dE/d ln V was on average 1.0 eV from the measured one and its dE/dP 7 meV per GPa, though a soft crystal's error per GPa can be many times that."}, "notes": ["Its molecules, chains or layers are only weakly bound to one another, so the modulus, and any slope per GPa, is rough.", "The remaining notes are on the crystal's structure and ground state.", "In a crystal of molecules, the gap in r²SCAN+rVV10 was typically 35 to 45% narrower than by G₀W₀ in our tests."], "caution": "Some of these results are doubtful; see the notes after them.", "structure": {"cell": {"a": 6.22, "b": 10.419, "c": 8.664, "beta": 107.39}, "sites": [["C", "2a", 0.0019, 0.001, 0.0075], ["C", "2a", 0.0141, 0.3962, 0.4865], ["C", "2a", 0.0349, 0, 0.1894], ["C", "2a", 0.168, 0.8937, 0.4297], ["C", "2a", 0.1698, 0.402, 0.0809], ["C", "2a", 0.2437, 0.0697, 0.2908], ["C", "2a", 0.3409, 0.7908, 0.4993], ["C", "2a", 0.4018, 0.1673, 0.8123], ["C", "2a", 0.4453, 0.0383, 0.2313], ["C", "2a", 0.4812, 0.1524, 0.9922], ["H", "2a", 0.0605, 0.9219, 0.6405], ["H", "2a", 0.0609, 0.5975, 0.0328], ["H", "2a", 0.1159, 0.5418, 0.7898], ["H", "2a", 0.1029, 0.3053, 0.049], ["H", "2a", 0.0911, 0.3013, 0.493], ["H", "2a", 0.1439, 0.4663, 0.5427], ["H", "2a", 0.2103, 0.4142, 0.2115], ["H", "2a", 0.2191, 0.1733, 0.2944], ["H", "2a", 0.2662, 0.6963, 0.4643], ["H", "2a", 0.2434, 0.2212, 0.7776], ["H", "2a", 0.2595, 0.8886, 0.9738], ["H", "2a", 0.325, 0.4103, 0.0476], ["H", "2a", 0.3948, 0.7978, 0.631], ["H", "2a", 0.3706, 0.0762, 0.7484], ["H", "2a", 0.4113, 0.5986, 0.7102], ["H", "2a", 0.4869, 0.8012, 0.4556], ["H", "2a", 0.4913, 0.9375, 0.2561], ["H", "2a", 0.5299, 0.2214, 0.7779], ["O", "2a", 0.076, 0.8743, 0.259], ["O", "2a", 0.2747, 0.0186, 0.4482], ["O", "2a", 0.3705, 0.7222, 0.9205], ["N", "2a", 0.209, 0.9827, 0.9621], ["N", "2a", 0.3854, 0.0585, 0.058]], "relaxed_in": "r²SCAN+rVV10", "starting_structure": "a measured one from the Crystallography Open Database"}, "values": {"gap_slope_with_pressure_meV_per_GPa": -42.3, "gap_slope_with_log_volume_eV": 0.47, "least_direct_gap_slope_with_log_volume_eV": 0.55, "hydrostatic_bulk_modulus_GPa": 11.0}, "ground_state": {"method": "r²SCAN+rVV10", "program": "dft", "energy_above_hull_meV_per_atom": 174, "band_gap_eV": 5.22, "magnetic_order": "none"}, "notes_on_the_results": {"notes": ["With 2% less and more volume (steps of 0.02 in ln V), and the shape and atoms relaxed, the pressure changes by +0.24 and −0.20 GPa, which is a bulk modulus of 11.0 GPa. Each 1% of volume changes a by 0.33%, b by 0.22% and c by 0.32%, and the angles too.", "The r²SCAN+rVV10 gap changes by −10 meV when squeezed and by +9 meV when stretched, so dE/d ln V is 0.47 eV and dE/dP is −42.3 meV per GPa.", "The least direct gap changes by −10 meV when squeezed and by +11 meV when stretched, so its dE/d ln V is 0.55 eV and its dE/dP is −49.6 meV per GPa.", "Its elastic constants didn't settle whether the structure is mechanically stable, and these results are for it with its symmetry kept.", "A slope of under 1 eV in the volume is within the method's error, so even its sign is unsure.", "The remaining notes are on the crystal's structure and ground state.", "Its volume ends 6% smaller than in the measured structure from which it began. The calculation leaves out thermal and zero-point expansion."]}, "run_times": {"this_property": ["r²SCAN+rVV10 relaxation in a fixed cell, 9 runs (66 atoms, 72 k-points): from 52 s (1 step) to 3.6 min (11 steps) on 16 vCPUs (Intel Xeon), summing to 20 min.", "r²SCAN+rVV10 single point with band energies, 3 runs (66 atoms, 20 k-points, bands at 29 k-points): 20 to 27 s each on 16 vCPUs (Intel Xeon), summing to 70 s.", "Together these used 5.5 vCPU-hours."]}}